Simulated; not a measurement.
{"formula": "TiMn2As4", "space_group": "C2/m", "property": "orbital make-up of the electronic states", "method": {"name": "r²SCAN, with Löwdin's projections of the states", "program": "our DFT code", "known_error": "In our tests on 61 crystals, our DFT code and VASP agreed within 0.05 eV on a centre and 1 point on a share nine times in ten, but another choice of orbitals often changes a share by 10 to 60% of itself, and typically moves a centre by 0.1 eV, or by 0.3 for an early metal's d and 0.7 for a metal's p."}, "notes": ["Our DFT code projects the states on free atoms' orbitals, made orthogonal by Löwdin's method, and our own script averages over energy, so counts and shares are approximate.", "A shell's centre is the mean energy of the middle 80% of its filled states, over all its element's atoms, and its marks are the means around their 10% and 90% points. Its count includes its share of the bonds, so a formally empty shell has one too.", "Energies are from the Fermi level, and states are counted down to −12 eV, or −17 for Ti 3d, As 4s and As 4p. A shell may have gaps between its marks, so its centre is a mean and needn't be a level. Weight in a distant band can pull a mark far out, and the centre too.", "Densities of states are of both spins, and are converged to about 5%, except beside narrow peaks and in dips. Those at the Fermi level are averaged over about 0.1 eV, so beside a steep edge they take in its tail.", "The rest of the states lies in shells that aren't named, such as most elements' outer s, or in no orbital, as between the atoms. Most metals' empty p shells aren't projected on, so their neighbours' counts and shares take in part of that weight.", "The remaining notes are on the crystal's structure and ground state.", "r²SCAN can give a metal moments that are too large, or that the real one lacks, and can choose the wrong order."], "values": {"filled_shells": {"Ti 3d": {"electrons_per_atom": 2.9, "centre_eV": -2.27, "lower_mark_eV": -6.3, "upper_mark_eV": -0.3}, "Mn 3d": {"electrons_per_atom": 5.6, "centre_eV": -3.05, "lower_mark_eV": -4.7, "upper_mark_eV": -1.2}, "As 4s": {"electrons_per_atom": 1.7, "centre_eV": -11.06, "lower_mark_eV": -12.4, "upper_mark_eV": -7.7}, "As 4p": {"electrons_per_atom": 3.7, "centre_eV": -3.16, "lower_mark_eV": -5.3, "upper_mark_eV": -1.0}}, "states_at_the_fermi_level_per_eV_per_atom": 0.42, "mean_states_per_eV_per_atom_in_ranges_from_the_fermi_level": {"−1.5 to 0 eV": 0.5, "−0.3 to 0 eV": 0.39, "0 to 0.3 eV": 0.49, "0 to 1.5 eV": 0.64}, "shares_at_the_fermi_level_percent": {"Ti 3d": 35, "As 4p": 32, "Mn 3d": 27, "As 4s": 3, "the rest": 4}, "states_at_the_fermi_level_per_eV_per_atom_of_its_element": {"Ti 3d": 1.01, "Mn 3d": 0.39, "As 4s": 0.022, "As 4p": 0.23}}, "structure": {"cell": {"a": 12.918, "b": 3.548, "c": 6.216, "beta": 114.17}, "sites": [["Ti", "2a", 0, 0, 0], ["Mn", "4i", 0.2476, 0, 0.2823], ["As", "4i", 0.1527, 0, 0.8328], ["As", "4i", 0.389, 0, 0.6941]], "relaxed_in": "r²SCAN", "starting_structure": "a calculated one from the Alexandria database"}, "ground_state": {"method": "r²SCAN", "program": "our DFT code", "energy_above_hull_meV_per_atom": 99, "magnetic_order": "antiferromagnetic"}, "notes_on_the_results": {"notes": ["Within 1.5 eV of the Fermi level the density of states, per eV and atom and averaged over about 0.1 eV, is highest (1.07) at the upper end of that range. Within 1.5 eV of the Fermi level it is lowest (0.37) at +0.50 eV."]}, "run_times": {"this_property": ["Our DFT code, r²SCAN single point with density of states (14 atoms, 11×11×11 k-mesh, 19×19×19 k-mesh for the density of states, spin-polarised): 7.0 min on 16 vCPUs (AMD EPYC)."]}}